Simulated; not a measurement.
{"defect": "Al in place of Hf", "place": "8.7 Å from the electrode's outer plane at interface 1, in the monoclinic HfO₂", "stack": "monoclinic HfO₂(001) between TaC(001) electrodes", "series": ["Al in place of the oxide's cation, in a stack of monoclinic HfO₂(001) between TaC(001) electrodes, by its depth", "Impurities in place of the oxide's cation in the middle of the oxide, in a stack of monoclinic HfO₂(001) between TaC(001) electrodes, by the element", "Al in place of the oxide's cation in the middle of the oxide, for monoclinic HfO₂ between electrodes, by the electrode"], "model": "The clean cell has 310 atoms and an area of 132 Å², with sides of 11.5 and 11.6 Å. It repeats the electrode and the oxide with no vacuum, so it's a shorted capacitor with two interfaces, whose outer planes of metal are 19.3 Å apart. The electrode is 5 atomic planes of rock-salt TaC(001). It's strained by +1.8% and +0.5% in the plane, to fit the oxide, which has r²SCAN's lattice. The oxide has its exact formula, with no further oxygen for the electrode. From interface 1 to 2, its planes of 10 cations have 13, 17, 20, 20, 20, 18 and 12 O atoms before, between and after them. The electrode has drawn O outwards, so that the oxide's outer layers are rebuilt and have O vacancies of their own. The learned potential PET-MAD annealed its faces from 2200 K, with springs that kept the electrode whole and the layers from mixing. r²SCAN took the lowest of 2 such stacks, tried 14 local disturbances on it (none of the last round lowered it by over 0.06 eV), and relaxed its atoms and period. It is one model, and a real interface has many structures. ", "method": "Plane-wave PAW DFT, with waves that fade out about a cutoff of 510 eV and end at 561, a shifted 2×2×1 k-mesh and 0.2 eV of Gaussian smearing, extrapolated to none. The meta-GGA r²SCAN and the screened hybrid HSE06 each relaxed all the atoms, and the meta-GGA LAK is a single point on r²SCAN's structures. Each functional's last run had a search for lower electronic states, and a free spin unless a note says otherwise. A hybrid gives the oxide the widest gap of these, and is the least suited to the metal. The learned potential PET-MAD relaxed 14 starts at this site. r²SCAN relaxed 4 of the resulting forms, and then the lowest with its ions moved as for a higher and a lower charge. HSE06 began from r²SCAN's lowest, from any near rival of another charge, and with those moves if a level lay near the Fermi level. Before r²SCAN's lowest form was chosen, another learned potential relaxed 64 distortions of the best so far, which gave no new form to try. The lattice is the clean stack's. Every formation energy includes r²SCAN's step to a 4×4×1 mesh, which is −0.00 eV. The oxide's band edges are its bulk's in the same functional, lined up by the potential at its inner atoms. The cell is neutral, so any charge on the defect comes from the electrodes, whose Fermi level sets it. Every value is for this cell's 7.5 × 10¹³ defects per cm², with no correction to a lone defect. Inside the oxide that density favours smaller charges, lowers a positive defect's levels and raises a negative one's. No value has vibrations or temperature.", "known_errors": "Against 10 measured barriers for electrons, in stacks with stoichiometric interfaces, HSE06 was 1.34 eV off on average (42% of their size), mostly too low. That failed our check, as it did no better between like cases than predicting no change. Against 8 measured barriers for electrons, in stacks with oxidised interfaces, HSE06 was 0.80 eV off on average (25% of their size), mostly too low. That failed our check, as it did no better between like cases than predicting no change. A defect's shift of the barrier had the measured sign in 9 of 9 cases in HSE06, as a median over sites, though 7 of those medians were under 0.1 eV. No formation energy or size of a shift was checked. Where this model's barriers differ from a real gate's, a defect inside the oxide can take another charge there, and its energy differs by about its charge times that. In r²SCAN, doubling the cell's area (at one k-point) lowered the formation energies of charged defects inside the oxide by 0.07 to 0.21 eV in HfO₂ (four cases, averaging 3.5% of their mean size) and by 0.4 to 0.5 eV in SiO₂ (three, 23%). It moved two in amorphous Al₂O₃ by −0.1 and +0.7 eV, the second of which had rebuilt the small cell's glass, and two at an interface by up to 0.06 eV. A harder search, from other random starts, agreed within 0.02 eV in 22 of 23 sampled cases, and lowered one O vacancy in a glass by 1.4 eV (23%). Both used only PET-MAD. Further starts from another learned potential lowered 5 of 50 cases by over 0.1 eV, by a median of 0.4 eV (19%) and up to 4.8, and the method says whether this case had those. No search annealed, so a lower form can still be missed, above all in a glass.", "conventions": "A formation energy exchanges atoms with fcc Al and hcp Hf. A solid element has its r²SCAN structure and no spin, and a hybrid's energy for a metal is a doubtful zero. Edges and peaks count from the Fermi level, and the near atoms' places from the defect, with z rising through the oxide from interface 1 to 2. The barrier runs from the Fermi level to the oxide's conduction edge, and HSE06's is for its own relaxed stack. The bands' shift fades towards a far electrode because the two are shorted. A peak is one in the density of Kohn–Sham states on the oxide's atoms near the defect, between −5 and +2.8 eV, and isn't a charge transition level. An orbital of both spins that lay wholly on those atoms would count as two states. The defect's charge state counts from the clean site, and is inferred from the count of electrons, the spin and the electrode's gain of Bader electrons, where those agree. Other charge states are given if they were found within 0.7 eV in r²SCAN, or 0.35 in HSE06. The electrode's gain is a tenth to four fifths of the charge, since the oxide's polarisation offsets part of it, and its outer layer can take part.", "the_site_in_the_clean_stack_in_r²SCAN": [{"atom": "Hf209", "bonds_angstrom": ["O 2.02", "O 2.08", "O 2.13", "O 2.15", "O 2.17", "O 2.26", "O 2.27"], "bader_charge": 2.73}], "formation_energy_eV": {"HSE06": 1.69, "LAK": 1.44, "r²SCAN": 1.64}, "inferred_charge_state": {"HSE06": "−1", "LAK": "−1", "r²SCAN": "−1"}, "agreement_of_the_functionals": {"formation_energy": "the same sign in all, with a spread of 0.25 eV, or 16% of its mean size"}, "relaxed_structure": {"HSE06": {"bonds_angstrom": {"Al311": {"O215": 1.84, "O200": 1.9, "O230": 1.95, "O194": 2.04, "O224": 2.12, "O219": 2.15}}, "largest_move_of_a_host_atom_angstrom": {"within 5 Å": 0.41, "beyond": 0.19}, "near_atoms_angstrom": {"Al311": [0.0, 0.0, 0.0], "O215": [-0.84, 1.62, 0.25], "O200": [-1.38, -0.85, -1.0], "O230": [-1.0, -0.46, 1.61], "O194": [1.2, 0.77, -1.46], "O224": [1.69, 0.69, 1.08], "O219": [0.92, -1.78, 0.77], "O189": [0.84, -1.99, -2.02], "Hf235": [-1.96, 1.3, 2.05], "Hf203": [3.09, 1.02, -0.61], "Hf240": [-0.51, -2.21, 2.48], "Hf233": [2.59, -1.0, 2.06], "O244": [-0.22, 2.0, 2.88], "O185": [-1.01, 2.36, -2.4], "Hf204": [0.93, -3.44, -0.48], "Hf180": [-1.06, -2.1, -2.75], "Hf201": [-3.39, -1.15, -0.55]}}, "r²SCAN": {"bonds_angstrom": {"Al311": {"O215": 1.85, "O200": 1.91, "O230": 1.95, "O194": 2.03, "O224": 2.11, "O219": 2.13}}, "largest_move_of_a_host_atom_angstrom": {"within 5 Å": 0.42, "beyond": 0.2}}}, "electrons": {"HSE06": {"those_edges_as_the_layer_of_defects_shifts_them_eV": {"valence": -4.44, "conduction": 1.24}, "peaks_that_it_adds_in_that_gap": "none found", "bader_electrons_gained_by_the_electrode": -0.38, "bader_charges": {"Al311": 2.59, "O215": -1.46, "O200": -1.47, "O230": -1.43, "O194": -1.48, "O224": -1.45, "O219": -1.46}, "their_changes_from_the_clean_stack": {"O215": -0.1, "O200": -0.11, "O230": -0.07, "O194": -0.07, "O224": -0.04, "O219": -0.05}, "spin_on_the_near_atoms_muB": 0.0, "shift_of_the_oxide's_bands_eV_by_distance_from_that_interface": {"4 Å": 0.18, "7 Å": 0.25, "10 Å": 0.26, "13 Å": 0.21, "15 Å": 0.13}}, "LAK": {"those_edges_as_the_layer_of_defects_shifts_them_eV": {"valence": -3.89, "conduction": 0.91}, "peaks_that_it_adds_in_that_gap": "none found", "bader_electrons_gained_by_the_electrode": -0.39, "bader_charges": {"Al311": 2.6, "O215": -1.46, "O200": -1.47, "O230": -1.43, "O194": -1.48, "O224": -1.45, "O219": -1.47}, "their_changes_from_the_clean_stack": {"O215": -0.1, "O200": -0.11, "O230": -0.07, "O194": -0.07, "O224": -0.04, "O219": -0.05}, "spin_on_the_near_atoms_muB": 0.0, "shift_of_the_oxide's_bands_eV_by_distance_from_that_interface": {"4 Å": 0.16, "7 Å": 0.24, "10 Å": 0.24, "13 Å": 0.2, "15 Å": 0.12}}, "r²SCAN": {"those_edges_as_the_layer_of_defects_shifts_them_eV": {"valence": -3.73, "conduction": 0.85}, "peaks_that_it_adds_in_that_gap": "none found", "bader_electrons_gained_by_the_electrode": -0.38, "bader_charges": {"Al311": 2.6, "O215": -1.44, "O200": -1.45, "O230": -1.41, "O194": -1.47, "O224": -1.43, "O219": -1.45}, "their_changes_from_the_clean_stack": {"O215": -0.1, "O200": -0.12, "O230": -0.07, "O194": -0.08, "O224": -0.04, "O219": -0.06}, "spin_on_the_near_atoms_muB": 0.0, "shift_of_the_oxide's_bands_eV_by_distance_from_that_interface": {"4 Å": 0.16, "7 Å": 0.23, "10 Å": 0.23, "13 Å": 0.19, "15 Å": 0.12}}}, "run_times": ["search of the defect's forms with the learned potential PET-MAD (310 atoms): 231 s on 16 vCPUs (AMD EPYC).", "relaxation with r²SCAN, 7 runs (310 atoms): 148 to 3,476 s each on 32 vCPUs (AMD EPYC, AMD EPYC 9755, Intel Xeon).", "single point with r²SCAN, 4 runs (310 atoms): 524 to 4,517 s each on 32 vCPUs (AMD EPYC, AMD EPYC 9755, Intel Xeon).", "relaxations with a learned potential, and not DFT (310 atoms): 14 s on one shared H100.", "single point with HSE06, 2 runs (310 atoms): 305 to 309 s each on one H200.", "relaxation with HSE06 (310 atoms): 54 s on one H200.", "relaxation with HSE06 (310 atoms): 93 s on one H100.", "single point with HSE06 (310 atoms): 403 s on one H100.", "single point with LAK, 2 runs (310 atoms): 1,358 to 5,322 s each on 32 vCPUs (AMD EPYC, AMD EPYC 9755)."]}